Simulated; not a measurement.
{"title": "A matched pair for the selective deposition of Ru: Ru(tmm)(CO)₃, with toluidine as the inhibitor, on TiN(100) and on SiO₂", "precursor": "Ru(tmm)(CO)₃ [tricarbonyl(trimethylenemethane)ruthenium]", "inhibitor": "toluidine [p-toluidine]", "series": ["Selective deposition: Ru(tmm)(CO)₃ [tricarbonyl(trimethylenemethane)ruthenium], after each inhibitor, on two surfaces. The first is bare TiN(100), and the second is amorphous SiO₂ with 4.1 OH per nm²"], "method": "Plane-wave PAW DFT, on periodic slabs. Learned potentials quenched any glass and proposed the poses and paths, and r²SCAN+rVV10 refined the lowest, so it gives the structures, bond lengths and charges. The other functionals' energies are single points on those structures, with hybrids only where the slab has a gap. A lower pose or path may exist, and only a few sorts of first reaction were searched. On a layer those were up to three sorts at what is left of the surface, and one attack on the inhibitor.", "known_errors": "Such calculations failed our test of whether they predict a measured selectivity. A kinetic rule, which we fixed beforehand, turned their energies into a call of growth on one surface, on the other, or with no selectivity. It was right for 22 of 50 published cases (44%), where always saying “no selectivity” is right for 25. Of the 25 selective cases it got 6 and had 3 backwards, and it called 9 of the other 25 selective. Where all the functionals agreed it was right for 19 of 38. On 24 further cases it got 11, as does that same guess. This tests the slabs, the energies and that rule together, and says nothing of any one energy's accuracy. The simpler comparisons of rates that are given here weren't tested themselves, and neither they nor the methods' agreement should be read as a forecast of whether or where a film grows. Each surface is one small, ideal patch, which is taken to stay as it is. A rate is that of the most reactive site that was found, however scarce, so a face with few such sites can seem as reactive as one with many. Steps, grain boundaries, dirt, later reactions, the precursor's decomposition in the gas and the growth of nuclei are left out, so a ratio of first steps' rates isn't a film's selectivity. This method's transition states missed our check against measurements: r²SCAN+rVV10 put 18 of 19, mostly of small molecules on silicon and metals, lower against the gas than experiments do, and was off by 0.38 eV on average (76% of their mean size, or 3.7 decades in a rate at 250 °C), and rev-vdW-DF2 by 0.30 eV (59%). A second check judged r²SCAN+rVV10's mean errors by pass marks that we fixed beforehand. Its measurements are mostly of small molecules, and its desorptions mostly of weakly bound ones, near 200 K. The 55 free-energy barriers to desorption from metals were 22% off, mostly too high, which passes, but is no better than guessing one value for all (rev-vdW-DF2 was 30% off, mostly too low, and misses). Without Au and Ag r²SCAN+rVV10's error is 32%, which would miss. The 31 on bare oxides and graphite were 18% off, which passes (rev-vdW-DF2 was 29% off, and misses). The 20 prefactors of desorption were 1.5 decades off, mostly too high, which only just passes, but is no better than guessing one value for all. The 16 free-energy barriers to a first reaction on metals were 26% off, mostly too low, which misses (rev-vdW-DF2 was 26% off, mostly too low, and misses). The 14 free-energy barriers to a layer's decomposition on metals were 51% off, mostly too high, which misses, and is no better than guessing one value for all (rev-vdW-DF2 was 50% off, and misses). The worst was four times too high, in a perfect layer that left its fragments no free site, and 3 more layers gave no value. The 10 chances that a precursor reacts at a collision were 4.2 decades off, too high in 8, which misses, and is no better than guessing one value for all (rev-vdW-DF2 was 4.0 decades off, too high in 8, and misses). About half of those references are our estimates from the dose that saturates a face, whereas the calculation is for its best site. The 12 chances that H₂ or CH₄ reacts at a collision with a metal were 1.6 decades off, too high in 12, which passes (rev-vdW-DF2 was 1.0 decades off, too high in 10, and passes). The 43 full layers' densities were 27% off, which misses. On metals the outcome was right for 42 of 43 molecules that react on heating, and 18 of 27 that leave whole, which misses. Another 5 of its slowest cases hadn't ended. No rate was checked for a precursor of Mo, Ru or Hf, on a native oxide, or for any precursor on a layer. The SiO₂ slab isn't in its lowest form. The values here count from the slab as it was prepared, unless they say otherwise.", "definitions": "Energies are electronic ones, in eV, with no zero-point term. A binding energy, a top and a reaction energy count from the surface and the molecule apart, and are negative where they lie lower. A reaction's top is its highest saddle, or what stands in for one, and its products may lie higher still. Its barrier is that top above the whole molecule's bound state, as it's given. No barrier was searched between that state and the gas or a path's start, so the desorption barrier is taken as the binding's size. A reaction's values are those of the site where its path was followed, and its product may lie lower at another. A table of the fastest reaction's rates takes each method's own fastest at each temperature. But on a layer each reaction's way in from the gas was followed too, and gives the top where it's the harder step. A star marks what is bound to the surface, and ·H a molecule or ligand that has taken up a hydrogen.", "rates": {"about": "Rates are by transition-state theory, from each named method's energies on r²SCAN+rVV10's structures, with a value for each temperature. The spread is the range of the methods' logarithms. rev-vdW-DF2 and optB88-vdW are close kin, so their agreement shows little. Gases are ideal, with their translation, rigid rotation, symmetry number and spin. Calculated vibrations are r²SCAN+rVV10's harmonic ones, of the whole molecule and of the surface's light atoms that it engages. A small imaginary one counts as real, and any under 50 cm⁻¹ is raised to that. Estimated vibrations come from a rule of ours, which turns a gas's rigid motions into soft vibrations and is fitted to calculated ones, so their prefactors are only typical ones. On 919 calculated states, most of them outside that fit, it misses the free energy's thermal part by 12% on average (about 13-fold in a rate at 280 °C), and by far more with bulky ligands, so it's shifted to match a like calculated state where there is one. For a bulky precursor that is bonded or reacting on an insulator's layer, that shift instead comes from fits of ours to how tightly its structure is held, made on about 4,000 calculated states. With each face left out in turn, they miss those states' thermal part by 5% on average (about threefold in a rate at 250 °C). They're less sure in the most crowded states, and at a top that is no saddle. On a conductor's layer the same fits are used, and are less sure, since they were made on insulators. They're corrected there by half of their mean miss on the clean face, for that precursor or else for others. Every site is taken to cover 0.2 nm², to match the calculated one, to ignore its neighbours and to trap each molecule that strikes it while it's empty. Desorption follows from that by detailed balance. “At once” marks a constant over kT/h, about 10¹³ s⁻¹, where this theory fails and no spread is given. A reaction's rate is how fast an unreacted site is converted for good, if that were its only reaction. A product can fall back until its by-product leaves, or until a further step uses it up, which is assumed to take a second. Only the time that a site spends unreacted is counted, so a rate can exceed that step's. An H atom that splits off an arriving molecule on a metal is assumed not to return. The rate includes the wait for a molecule, so it can't exceed the collisions, and methods that all reach that limit may still differ on the barrier. Tunnelling, other conformers and a weakly bound molecule's free gliding are left out, so the spread isn't the whole error. These are single steps on an ideal face, and not rates of growth.", "celsius": [150, 250, 350], "pressures_Pa": {"precursor": 10, "inhibitor": 100}}, "surfaces": {"TiN(100)": {"is": "bare TiN(100)", "work_function_eV": {"r²SCAN+rVV10": 2.79}}, "SiO₂": {"is": "amorphous SiO₂ with 4.1 OH per nm²", "note": "This is one patch of 1.5 nm² of one glass, whose sites differ from each other and from other patches'. It has strained small rings, and hollows about 5 Å deep.", "its_form_here": "These are the values of another form of the surface, 0.02 eV below the prepared one in r²SCAN+rVV10, to which it relaxed once a molecule was taken off.", "slab's_band_edges_from_the_vacuum_eV": {"r²SCAN+rVV10": {"highest_filled": -7.92, "lowest_empty": -1.73}, "HSE06-D3(BJ)": {"highest_filled": -8.86, "lowest_empty": -1.55}}}}, "precursor_on_the_clean_surfaces": {"TiN(100)": {"cell": "1.16 nm², 104 atoms before the gas, 3×3 k-points and 540 eV", "whole_molecule": {"held_by": "2 bonds between its C and the face's Ti and 3 bonds between its O and the face's Ti", "shortest_distances_Å": {"its C to the face's Ti": 2.13, "its O to the face's Ti": 2.13}, "its_most_stretched_bond": "C–O, by 8%", "bader_charge_of_the_bound_molecule_e": -1.15, "binding_energy_eV": {"r²SCAN+rVV10": -1.53, "rev-vdW-DF2": -1.04, "optB88-vdW": -1.26, "spread": "0.49 eV (32%)"}, "vibrations": "calculated", "desorption": {"log10_prefactor_per_second_at_250_C": 19.3, "log10_rate_constant_per_second": {"r²SCAN+rVV10": [1.7, 7.4], "rev-vdW-DF2": [7.6, 9.9, 11.4], "optB88-vdW": [5.0, 7.8, 9.6]}}}, "fastest_reaction_by_r²SCAN+rVV10_at_250_C": {"equation": "Ru(tmm)(CO)₃ → Ru(tmm)(CO)₂* + CO*", "doubts": ["Some of these results are doubtful; see the notes after them."], "sort": "scission of its Ru–CO bond", "lengths_at_its_top_Å": {"Ru–C, parting": 2.74}, "bader_charge_of_the_gas's_atoms_at_its_end_e": -1.15, "reaction_energy_eV": {"r²SCAN+rVV10": -1.75, "rev-vdW-DF2": -1.32, "optB88-vdW": -1.57, "spread": "0.43 eV (25%)"}, "vibrations": "calculated", "log10_prefactor_per_second_at_250_C": 13.1, "notes_on_the_results": {"doubts": ["By r²SCAN+rVV10 at 250 °C its product mostly falls back, so its rate rests on the assumed further step, and would be higher if that is quicker, as when its parts move apart on the metal or one of them desorbs.", "Its reaction energy is that of a lower form of the product, to which no way was calculated."]}}, "other_reactions": [{"equation": "Ru(tmm)(CO)₃ → RuC₇H₆O₃*, with new covalent bonds", "r²SCAN+rVV10": {"reaction_energy_eV": -1.32}, "notes_on_the_results": {"doubts": ["At 250 °C its product mostly falls back."]}}, {"equation": "Ru(tmm)(CO)₃ → C₇H₅O₃Ru* + H*, by C–H scission, with the H going to the face's N", "r²SCAN+rVV10": {"reaction_energy_eV": 0.11}, "notes_on_the_results": {"doubts": ["At 250 °C its product mostly falls back."]}}]}, "SiO₂": {"cell": "1.45 nm², 101 atoms before the gas, 1×1 k-points and 540 eV", "whole_molecule": {"held_by": "1 hydrogen bond between its O and the face's H", "shortest_distances_Å": {"its O to the face's H": 2.04}, "bader_charge_of_the_bound_molecule_e": 0.04, "binding_energy_eV": {"r²SCAN+rVV10": -0.86, "rev-vdW-DF2": -0.73, "optB88-vdW": -1.06, "HSE06-D3(BJ)": -0.93, "ωB97M-V": -0.89, "spread": "0.33 eV (38%)"}, "vibrations": "calculated", "desorption": {"log10_prefactor_per_second_at_250_C": 17.6, "log10_rate_constant_per_second": {"r²SCAN+rVV10": [8.8, 10.5, 11.6], "rev-vdW-DF2": [10.3, 11.7, 12.7], "optB88-vdW": [6.3, 8.5, 9.9], "HSE06-D3(BJ)": [7.9, 9.8, 11.0], "ωB97M-V": [8.4, 10.2, 11.4], "spread": [4.0, 3.2, 2.8]}}}, "fastest_reaction_by_r²SCAN+rVV10_at_250_C": {"equation": "O–H* + Ru(tmm)(CO)₃ → O–Ru(CO)₃(tmm·H)*", "doubts": ["Some of these results are doubtful; see the notes after them."], "sort": "addition of the face's O–H to its tmm ligand and its Ru", "lengths_at_its_top_Å": {"O–H, parting": 1.51, "H–C, forming": 1.3, "Ru–O, forming": 3.41}, "bader_charge_of_the_gas's_atoms_at_its_end_e": 0.73, "reaction_energy_eV": {"r²SCAN+rVV10": -1.23, "rev-vdW-DF2": -1.05, "optB88-vdW": -1.39, "HSE06-D3(BJ)": -1.19, "ωB97M-V": -1.33, "spread": "0.34 eV (28%)"}, "vibrations": "calculated", "log10_prefactor_per_second_at_250_C": 12.0, "notes_on_the_results": {"doubts": ["By r²SCAN+rVV10 at 250 °C its product mostly falls back, so its rate rests on the assumed further step, and would be higher if that is quicker.", "Its reaction energy is that of a lower form of the product, to which no way was calculated."]}}, "other_reactions": [{"equation": "Ru(tmm)(CO)₃ → Ru(tmm)(CO)₂* + CO", "doubts": ["Some of these results are doubtful; see the notes after them."], "r²SCAN+rVV10": {"reaction_energy_with_the_by_product_in_the_gas_eV": 0.93}, "notes_on_the_results": {"doubts": ["Its saddle is very loose, or another motion's."]}}]}}, "inhibitor_on_the_clean_surfaces": {"TiN(100)": {"cell": "1.16 nm², 104 atoms before the gas, 3×3 k-points and 510 eV", "whole_molecule": {"held_by": "1 bond between its N and the face's Ti", "shortest_distances_Å": {"its N to the face's Ti": 2.37}, "bader_charge_of_the_bound_molecule_e": -0.09, "binding_energy_eV": {"r²SCAN+rVV10": -1.52, "rev-vdW-DF2": -1.3, "optB88-vdW": -1.48, "spread": "0.22 eV (14%)"}, "vibrations": "calculated", "desorption": {"log10_prefactor_per_second_at_250_C": 18.4, "log10_rate_constant_per_second": {"r²SCAN+rVV10": [1.4, 6.8], "rev-vdW-DF2": [4.0, 6.8, 8.6], "optB88-vdW": [1.9, 7.2]}}}, "fastest_reaction_by_r²SCAN+rVV10_at_250_C": {"equation": "toluidine → C₇H₈N* + H*, by N–H scission, with the H going to the face's N", "doubts": ["Some of these results are doubtful; see the notes after them."], "sort": "scission of its N–H bond at the face's N", "lengths_at_its_top_Å": {"N–H, parting": 1.39, "H–N, forming": 1.25}, "bader_charge_of_the_gas's_atoms_at_its_end_e": -0.32, "reaction_energy_eV": {"r²SCAN+rVV10": -0.82, "rev-vdW-DF2": -0.53, "optB88-vdW": -0.71, "spread": "0.29 eV (35%)"}, "vibrations": "calculated and estimated", "log10_prefactor_per_second_at_250_C": 13.2, "notes_on_the_results": {"doubts": ["By r²SCAN+rVV10 at 250 °C its H could return within a second, so its rate holds only if that H is carried off."]}}, "other_reactions": [{"equation": "toluidine → C₇H₈N* + H*, by C–H scission, with the H going to the face's N", "r²SCAN+rVV10": {"reaction_energy_eV": -0.47}, "notes_on_the_results": {"doubts": ["At 250 °C its product mostly falls back."]}}, {"equation": "toluidine → C₇H₈N* + H*, by C–H scission, on the face's metal atoms", "doubts": ["Some of these results are doubtful; see the notes after them."], "r²SCAN+rVV10": {"reaction_energy_eV": -0.66}, "notes_on_the_results": {"doubts": ["Its reaction energy is that of a lower form of the product, to which no way was calculated."]}}]}, "SiO₂": {"cell": "1.45 nm², 101 atoms before the gas, 1×1 k-points and 540 eV", "whole_molecule": {"held_by": "1 hydrogen bond between its N and the face's H", "shortest_distances_Å": {"its N to the face's H": 1.78}, "bader_charge_of_the_bound_molecule_e": 0.1, "binding_energy_eV": {"r²SCAN+rVV10": -1.15, "rev-vdW-DF2": -1.1, "optB88-vdW": -1.37, "HSE06-D3(BJ)": -1.28, "ωB97M-V": -1.18, "spread": "0.27 eV (23%)"}, "vibrations": "calculated", "desorption": {"log10_prefactor_per_second_at_250_C": 18.6, "log10_rate_constant_per_second": {"r²SCAN+rVV10": [6.1, 8.5, 10.1], "rev-vdW-DF2": [6.7, 9.0, 10.5], "optB88-vdW": [3.4, 6.3, 8.3], "HSE06-D3(BJ)": [4.5, 7.2, 9.0], "ωB97M-V": [5.7, 8.2, 9.8], "spread": [3.3, 2.7, 2.2]}}}, "fastest_reaction_by_r²SCAN+rVV10_at_250_C": {"equation": "OH* + toluidine → C₇H₈N* + H₂O", "sort": "condensation of its N–H with the face's O–H group", "lengths_at_its_top_Å": {"N–H, parting": 1.24, "Si–O, parting": 2.08, "H–O, forming": 1.28, "Si–N, forming": 1.84}, "reaction_energy_with_the_by_product_in_the_gas_eV": {"r²SCAN+rVV10": 0.06, "rev-vdW-DF2": 0.05, "optB88-vdW": -0.12, "HSE06-D3(BJ)": -0.11, "ωB97M-V": -0.03, "spread": "0.18 eV"}, "desorption_barrier_of_the_by_product_eV": {"r²SCAN+rVV10": 0.53, "rev-vdW-DF2": 0.48, "optB88-vdW": 0.53, "HSE06-D3(BJ)": 0.5, "ωB97M-V": 0.49, "spread": "0.05 eV (9%)"}, "vibrations": "calculated", "log10_prefactor_per_second_at_250_C": 12.2}, "other_reactions": [{"equation": "toluidine → C₇H₈N* + H*, by N–H scission, opening one of the face's Si–O bonds", "r²SCAN+rVV10": {"reaction_energy_eV": -0.32}, "notes_on_the_results": {"doubts": ["At 250 °C its product mostly falls back."]}}]}}, "inhibitor_layers": {"TiN(100)": {"form": "a layer of C₇H₈N from toluidine, held by N–Ti bonds (toluidine → C₇H₈N* + ½ H₂)", "doubts": ["Some of these results are doubtful; see the notes after them."], "molecules_in_the_cell": 10, "molecules_per_nm2": 5.6, "height_Å": 7.7, "bonds_to_the_face": {"N–Ti": {"for_each_molecule": 1.0, "mean_Å": 1.96}}, "share_of_the_face_hidden_from_above": 1.0, "widest_opening_from_above_Å": 0.0, "widest_opening_with_one_missing_Å": 1.4, "energy_of_adding_the_first_eV": {"r²SCAN+rVV10": -1.39, "rev-vdW-DF2": -1.08, "optB88-vdW": -1.31, "spread": "0.31 eV (22%)"}, "notes_on_the_results": {"doubts": ["The program warned of the cell with 11 molecules (density in vacuum)."]}}, "SiO₂": {"form": "a layer of C₇H₈N from toluidine, held by N–Si bonds, in place of some of the face's OH (toluidine + OH* → C₇H₈N* + H₂O)", "molecules_in_the_cell": 5, "molecules_per_nm2": 3.4, "height_Å": 4.8, "bonds_to_the_face": {"N–Si": {"for_each_molecule": 1.0, "mean_Å": 1.7}}, "hydrogen_bonds": {"the face's O–H to its N": {"for_each_molecule": 0.2, "mean_Å": 1.83}, "its N–H to the face's O": {"for_each_molecule": 0.2, "mean_Å": 2.17}}, "share_of_the_face_hidden_from_above": 0.85, "widest_opening_with_one_missing_Å": 3.7, "face's_protons_left_in_the_cell": {"O–H": 1}, "energy_of_adding_the_first_eV": {"r²SCAN+rVV10": 0.06, "rev-vdW-DF2": 0.05, "optB88-vdW": -0.11, "HSE06-D3(BJ)": -0.11, "ωB97M-V": -0.03, "spread": "0.17 eV"}, "notes_on_the_results": {"doubts": ["By r²SCAN+rVV10 this form wouldn't be taken up in 100 s at 100 Pa and then stay for a second, between 100 and 300 °C, so the layer may not form.", "At 200 °C, with the inhibitor at 100 Pa and what it gives off at 0.1 Pa, this layer's free energy is about 0.4 eV a cell above that of a layer of 1 molecule, by r²SCAN+rVV10 and a lone molecule's thermal terms. So it would fill only with more of the inhibitor, or less of that gas."]}}}, "precursor_on_a_full_layer": {"TiN(100)": {"cell": "1.78 nm², with 320 atoms in the slab and its layer, 2×2 k-points and a cutoff of 540 eV", "not_searched": ["The clean face's reaction Ru(tmm)(CO)₃ → C₇H₅O₃Ru* + H*, by C–H scission, with the H going to the face's N wasn't searched here.", "The clean face's reaction Ru(tmm)(CO)₃ → RuC₇H₆O₃*, with new covalent bonds wasn't searched here."], "whole_molecule": {"held_by": "no bond or hydrogen bond, going by distances", "shortest_distances_Å": {"its O to an inhibitor's H": 2.61}, "height_of_its_Ru_above_the_undisturbed_layer's_highest_heavy_atom_Å": 4.0, "bader_charge_of_the_bound_molecule_e": -0.02, "binding_energy_eV": {"r²SCAN+rVV10": -0.38, "rev-vdW-DF2": -0.31, "optB88-vdW": -0.48, "spread": "0.17 eV (45%)"}, "vibrations": "estimated", "desorption": {"log10_rate_constant_per_second": {"r²SCAN+rVV10": ["at once", "at once", "at once"], "rev-vdW-DF2": ["at once", "at once", "at once"], "optB88-vdW": ["at once", "at once", "at once"]}}}, "other_reactions": [{"equation": "[C₇H₈N]* + Ru(tmm)(CO)₃ → [C₇H₈N]Ru(tmm)(CO)₂* + CO, where the inhibitor's group is in square brackets", "doubts": ["Some of these results are doubtful; see the notes after them."], "notes_on_the_results": {"doubts": ["No path was found.", "The potential found no structure in which its bonds could be held half made."]}}]}, "SiO₂": "It wasn't calculated, since this layer isn't shown to stay at any of these temperatures, by any of the methods."}, "precursor_on_a_layer_with_one_molecule_missing": {"TiN(100)": {"cell": "1.78 nm², with 304 atoms in the slab and its layer, 2×2 k-points and a cutoff of 540 eV", "not_searched": ["The clean face's reaction Ru(tmm)(CO)₃ → C₇H₅O₃Ru* + H*, by C–H scission, with the H going to the face's N wasn't searched here.", "The clean face's reaction Ru(tmm)(CO)₃ → RuC₇H₆O₃*, with new covalent bonds wasn't searched here."], "whole_molecule": {"held_by": "no bond or hydrogen bond, going by distances", "shortest_distances_Å": {"its C to an inhibitor's H": 2.51}, "height_of_its_Ru_above_the_undisturbed_layer's_highest_heavy_atom_Å": 3.1, "bader_charge_of_the_bound_molecule_e": 0.0, "binding_energy_eV": {"r²SCAN+rVV10": -0.5, "rev-vdW-DF2": -0.42, "optB88-vdW": -0.62, "spread": "0.20 eV (40%)"}, "vibrations": "estimated", "desorption": {"log10_rate_constant_per_second": {"r²SCAN+rVV10": ["at once", "at once", "at once"], "rev-vdW-DF2": ["at once", "at once", "at once"], "optB88-vdW": [11.5, 12.6, "at once"]}}}}, "SiO₂": "It wasn't calculated, since this layer isn't shown to stay at any of these temperatures, by any of the methods."}, "comparison": {"about": "These are calculated steps on ideal slabs, and no forecast of whether or where a film grows, even where the methods agree. A rule that we built on such steps called 22 of 50 published cases of selective deposition rightly (44%), where always saying “no selectivity” gets 25. What follows comes from the same states as the rates above. The precursor's uptake is how often an empty site gains it for at least a second. Where the bound molecule stays that long, every collision is assumed to count, less any that a calculated saddle before that state turns back. Otherwise it's the collisions times the chance of its likeliest reaction that leaves its central atom there. It has a range where a product can fall back or carry that atom off, or where the whole molecule, if it ignored its neighbours, would fill most sites but leaves within a second, as the further step that uses that state up takes a second or no time. Where r²SCAN+rVV10 has a by-product leave within that second, its calculated exit is the further step, and gives no range. By our own criterion the inhibitor stays where a lone molecule takes the layer's form within 100 s at 100 Pa, and then can't return to the gas within a second. A form that loses an H to a metal, or an acidic one to a bare metallic nitride's N or a metal's adsorbed O (whose hop to the metal is assumed), stays instead unless it's over 0.2 eV uphill in free energy, with that H adsorbed or gone as H₂ at 0.1 Pa, and always where we lack the H's energy. The layer is then taken to be complete, unless heat removes one of its molecules, or takes one over the top of a scission on a metal (other than a β hydrogen's), within a second, which may only thin it, and the precursor then has no rate. Nor has it where a form that wouldn't last crosses such a top, or loses one of two fragments other than H, sooner than it returns to the gas. Otherwise, where no form stays the surface is taken to be clean, though a few molecules may still break there, and where only another form does, whose layer wasn't calculated, the precursor has no rate. A layer is full by our own cut-off on what a further molecule gains, and a missing molecule's site is as it was before the inhibitor came. Further bonds, cross-links and reactions of a molecule's leftover ligands are left out, and only a few sorts of loss were searched. A form that has given off a by-product is assumed not to return, though on a hydroxylated oxide it might, by taking a neighbouring OH's proton.", "the_inhibitor's_fate": {"TiN(100)": {"note": "These leave out its decomposition, which has no calculated rate.", "r²SCAN+rVV10": ["stays unless it decomposes", "stays unless it decomposes", "stays but may not fill its layer"], "rev-vdW-DF2": ["stays but may not fill its layer", "stays but may not fill its layer", "stays but may not fill its layer"], "optB88-vdW": ["stays unless it decomposes", "stays unless it decomposes", "stays but may not fill its layer"]}, "SiO₂": {"r²SCAN+rVV10": ["reacts too slowly to stay", "reacts too slowly to stay", "reacts too slowly to stay"], "rev-vdW-DF2": ["reacts too slowly to stay", "reacts too slowly to stay", "reacts too slowly to stay"], "optB88-vdW": ["reacts too slowly to stay", "reacts too slowly to stay", "reacts too slowly to stay"], "HSE06-D3(BJ)": ["reacts too slowly to stay", "reacts too slowly to stay", "reacts too slowly to stay"], "ωB97M-V": ["reacts too slowly to stay", "reacts too slowly to stay", "reacts too slowly to stay"]}}, "log10_of_the_precursor's_uptake_on_TiN(100)_over_that_on_SiO₂": {"without the inhibitor": {"r²SCAN+rVV10": [7.6, "6.8 to 8.0", "3.2 to 9.5"], "rev-vdW-DF2": ["5.3 to 7.1", "2.6 to 7.3", "0.3 to 8.0"], "optB88-vdW": ["1.8 to 5.7", "-0.4 to 6.8"]}}, "at_250_C": {"the inhibitor": "By r²SCAN+rVV10, on TiN(100) the inhibitor stays unless it decomposes, and on SiO₂ it reacts too slowly to stay. On TiN(100) the layer's form lasts only if the H that it loses is carried off. On TiN(100) no rate is given for the layer's loss by heat or H₂.", "without the inhibitor": "By r²SCAN+rVV10, on TiN(100) the precursor is taken up by reacting (Ru(tmm)(CO)₃ → Ru(tmm)(CO)₂* + CO*), at about 10^3 s⁻¹, or at about 10^4 s⁻¹ if the product of another path (Ru(tmm)(CO)₃ → RuC₇H₆O₃*, with new covalent bonds), which can fall back, is used up at once. On SiO₂ the precursor is taken up by reacting (O–H* + Ru(tmm)(CO)₃ → O–Ru(CO)₃(tmm·H)*), at about 10^-4 s⁻¹. Its calculated uptake is at least tenfold faster on TiN(100) by all 3 methods."}}, "run_times": {"about": "Measured hours of all the calculations that this pair draws on, most of which other records share. A card is a GPU.", "programs": ["dft", "dft", "PET-MAD-S 1.6.0", "simple-dftd3 1.7"], "r²SCAN+rVV10": {"core_hours": 1366.98}, "rev-vdW-DF2": {"core_hours": 137.91}, "optB88-vdW": {"core_hours": 169.78}, "HSE06-D3(BJ)": {"core_hours": 23.91, "card_hours": 0.06}, "ωB97M-V": {"core_hours": 60.38, "card_hours": 0.13}, "searches, and other runs": {"core_hours": 694.54, "card_hours": 0.28}}}